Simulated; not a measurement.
{"step": "NH2* + O* → NH* + OH*", "face": "CoSi₂(111)", "about": "Part of a network of reactions for the thermal atomic layer deposition of CoSi2 on itself. The slab was cut from the crystal at rev-vdW-DF2's lattice (a = 5.349 Å), and is 10.7 Å thick, with its lowest 50% of atoms held and Si outermost. In rev-vdW-DF2 it had the lowest surface energy of 18 endings of 9 low-index faces that aren't polar, each in its smallest cell, at chemical potentials midway between those of the film's equilibria with its two neighbouring solids. In rev-vdW-DF2's tests of this slab with Cl, CO and an adatom, a finer k-mesh than the energies' moved an energy of adsorption by up to 0.02 eV (1.6%), a wider cell (where the site was the same) by 0.01 eV (1.2%), and more held layers by 0.09 eV (7.5%), where the percentages are of those energies' mean size.", "method": "Plane-wave PAW DFT in our DFT code. rev-vdW-DF2 made the structures and vibrations, from starts that learned potentials proposed, and r²SCAN+rVV10, optB88-vdW and RPBE are single points on those structures. optB88-vdW is close kin to rev-vdW-DF2, so their agreement shows little, and RPBE has no dispersion, so it binds large fragments too weakly. A star marks what is adsorbed. Each fragment is alone in its cell on a clean face, where a film that grows is crowded and rough. Energies are electronic, with no zero-point energy unless they say so. The slab is Co36Si72, with its lowest 54 atoms held, in a cell of 1.12 nm² by 25 Å, with a dipole correction. Its k-mesh is 2×2 shifted for structures and 3×3 shifted for energies, which are extrapolated from a Gaussian smearing of 0.2 eV. Each energy had a search for lower electronic states. rev-vdW-DF2's also tested for a magnet, and the other methods have spin only where it found one. Wavenumbers are with the slab held still, so by the reduced mass the stretch of a bond to one of its atoms is too low, by up to about half where that atom is much the lighter. Reactants and products are each at their lowest found, and apart, from runs that aren't among those timed here. Atoms count as bonded within 1.22 times the sum of their covalent radii plus 0.1 Å, and hollows of different stacking aren't told apart.", "search": "The learned potential PET-MAD began 18 scans and 40 guesses with the bonds half made, and refined the lowest, which it also tried at 24 other places. Another learned potential climbed from 32 copies of the lowest tops. DFT tried 4 of the lowest paths, and a lower one may exist. Moves between sites and conformers are taken to be faster than the step. One calculator jumped between all these structures, which is the likely cause of any warning on its trajectory's energy.", "known_errors": ["Against 15 barriers of small molecules on Ru, Rh, Ir and NiAl, derived from measurements (three are those of functionals that match molecular beams, one of them RPBE), the mean absolute error was 0.41 eV (46% of the mean size) in rev-vdW-DF2, 0.50 (55%) in r²SCAN+rVV10, 0.35 (39%) in optB88-vdW and 0.16 (18%) in RPBE. On average rev-vdW-DF2 put the 7 from the gas 0.56 eV (77%) too low, the 5 splittings on the surface 0.29 eV (31%) too low and the 3 recombinations 0.28 eV (22%) too high. In rev-vdW-DF2, 29 differences between them of over 0.2 eV (0.87 on average) were 58% off, and 86% had the right sign. So rev-vdW-DF2 missed our pass mark (0.2 eV and 25%, with differences under 50% off and 85% right in sign). RPBE met it. Trends between faces are barely tested. No measured case had a halogen, a precursor or a large ligand, or was on Mo or a silicide.", "A random 162 steps were searched again on PET-MAD alone, about three times as hard and from another seed. In rev-vdW-DF2 its top was over 0.1 eV lower (about 14% of a typical barrier) in 24, and that much higher in 11. Only 10 of the lower ones were converged saddles that lead to the products, and those were at most 0.5 eV lower.", "As a test of the program alone, VASP made r²SCAN+rVV10 single points on the same structures for 1099 steps of smaller fragments without spin. Its barriers differed from our DFT code's by a mean 0.004 eV (0.6% of their mean size), and by at most 0.03."], "outcome": "The top is a saddle that was converged on DFT's forces, with a negative curvature along its mode. DFT relaxations from its two sides gave the structures before and after it. Those could stop at 0.05 eV/Å, so either may be a shelf and no true minimum.", "top_above_the_reactants_eV": {"rev-vdW-DF2": 0.43, "r²SCAN+rVV10": 0.47, "optB88-vdW": 0.47, "RPBE": 0.51, "range": "0.08 eV, 17% of their mean size (0.04 eV without RPBE)"}, "reaction_energy_eV": {"rev-vdW-DF2": 0.58, "r²SCAN+rVV10": 0.79, "optB88-vdW": 0.54, "RPBE": 0.49, "range": "0.30 eV, 50% of their mean size (0.25 eV without RPBE)", "signs": "agree"}, "rates": {"about": "By transition-state theory, at kT/h over the highest in free energy of the top and the two sides, with no tunnelling, diffusion or count of equivalent paths. Where two fragments meet, a constant is per site, and is to be multiplied by both coverages. The adsorbate's atoms vibrate harmonically on a rigid slab, with imaginary modes and those under 50 cm⁻¹ raised to that, which understates the entropy of what is loosely bound.", "°C": [200, 300, 400], "forward": {"rev-vdW-DF2_zero_point_change_to_the_top_eV": -0.14, "rev-vdW-DF2_prefactor_over_the_top_at_300_°C_per_s": "3.9e+12", "log10_rate_constant_per_s": {"rev-vdW-DF2": [8.2, 9.3, 10.1], "r²SCAN+rVV10": [6.0, 7.5, 8.6], "optB88-vdW": [8.7, 9.7, 10.1], "RPBE": [8.6, 9.3, 9.8], "range": [2.7, 2.2, 1.5], "range_without_RPBE": [2.7, 2.2, 1.5]}}, "backward": {"rev-vdW-DF2_zero_point_change_to_the_top_eV": -0.08, "rev-vdW-DF2_prefactor_over_the_top_at_300_°C_per_s": "5.8e+11", "log10_rate_constant_per_s": {"rev-vdW-DF2": [13.0, 13.1, 13.1], "r²SCAN+rVV10": [13.0, 13.1, 13.1], "optB88-vdW": [13.0, 13.0, 12.8], "RPBE": [12.4, 12.3, 12.2], "range": [0.6, 0.8, 0.9], "range_without_RPBE": [0.0, 0.1, 0.3]}}}, "in_rev-vdW-DF2": {"apart": {"NH2*": "N to 1 Co and 1 Si", "O*": "O to 1 Co and 1 Si", "NH*": "N to 1 Co and 2 Si", "OH*": "O to 1 Si"}, "along_the_path": {"before": {"eV_against_the_top_on_the_structures_mesh": -0.61, "parting_N1–H3_Å": 1.03, "forming_H3–O4_Å": 2.32, "bonded": "N to 1 Co and 1 Si; O to 1 Co and 1 Si"}, "top": {"eV_against_the_top_on_the_structures_mesh": 0.0, "parting_N1–H3_Å": 1.46, "forming_H3–O4_Å": 1.14, "bonded": "N to 1 Co and 1 Si; O to 1 Co and 1 Si"}, "after": {"eV_against_the_top_on_the_structures_mesh": -0.02, "parting_N1–H3_Å": 1.76, "forming_H3–O4_Å": 1.03, "bonded": "N to 1 Co and 1 Si; O to 1 Co and 1 Si"}}, "at_the_top": {"bonds_to_the_slab_Å": {"N1–Si(s)": [1.73], "N1–Co(s)": [2.11], "O4–Si(s)": [1.68], "O4–Co(s)": [2.1]}, "own_bonds_Å": {"N1–H2": 1.02, "H3–O4": 1.14}, "bader_charge_e": -1.94, "bader_charges_e": {"N1": -1.53, "H2": 0.37, "H3": 0.57, "O4": -1.35}, "work_function_eV": {"clean": 5.15, "with_it": 4.95}, "d_band_centre_of_the_bonded_atoms_when_clean_eV": -1.26, "largest_move_of_a_slab_atom_Å": 0.19, "wavenumbers_cm-1": "601i 234 271 284 625 655 730 765 853 1268 1438 3417", "structure_Å": "N1 0.00 0.00 1.21; H2 -0.51 -0.35 2.03; H3 1.20 0.82 1.37; O4 2.26 1.18 1.17; Co(s) -1.20 0.24 -0.50; Si(s) 0.68 -1.06 0.03; Co(s) 2.53 0.13 -0.63; Si(s) 2.50 2.45 0.10"}}, "notes": ["In rev-vdW-DF2, r²SCAN+rVV10, optB88-vdW the top lies below the reactants or the products, so the barrier is only the rise to the higher of those."], "notes_on_the_results": {"doubts": ["The minimum just before the top, with the reactants side by side, lies 0.17 eV below them apart, so the barrier from there is that much higher."]}, "run_times": ["a search for a fragment's poses with the learned potential PET-MAD (111 atoms): 221 s on 16 vCPUs (AMD EPYC).", "a search for a step's saddles with the learned potential PET-MAD (112 atoms): 1,271 s on 16 vCPUs (AMD EPYC).", "rev-vdW-DF2 search for a saddle and its ends in our DFT code, with the learned potential PET-MAD choosing the steps, 2 runs (112 atoms): 359 to 702 s each on 16 vCPUs (AMD EPYC).", "rev-vdW-DF2 relaxation of a slab in our DFT code (108 atoms): 32 s on 16 vCPUs (AMD EPYC).", "rev-vdW-DF2 single point on a slab in our DFT code, with a search for lower electronic states, 3 runs (108 to 112 atoms): 21 to 346 s each on 16 vCPUs (AMD EPYC).", "r²SCAN+rVV10 single point on a slab in our DFT code, with a search for lower electronic states, 2 runs (108 to 112 atoms): 135 to 204 s each on 16 vCPUs (AMD EPYC).", "optB88-vdW single point on a slab in our DFT code, with a search for lower electronic states, 2 runs (108 to 112 atoms): 38 to 52 s each on 16 vCPUs (AMD EPYC).", "RPBE single point on a slab in our DFT code, with a search for lower electronic states, 2 runs (108 to 112 atoms): 31 to 63 s each on 16 vCPUs (AMD EPYC).", "searches for saddles and their ends with a learned potential, and not DFT (112 atoms): 27 s on one shared H100.", "rev-vdW-DF2 force constants of an adsorbate by finite differences in our DFT code (112 atoms): 388 s on 16 vCPUs (AMD EPYC)."]}